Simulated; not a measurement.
{"formula": "CuHfF6", "space_group": "I4/mmm", "property": "a calculation that gave no result", "of": {"calculation": "magnetocrystalline anisotropy", "settings": {"functional": "r2SCAN", "self-consistent": false}}, "method": {"name": "magnetocrystalline anisotropy, for the crystal as relaxed in r²SCAN+U (U = 3 eV on Cu)", "program": "dft"}, "notes": ["The remaining notes are on the crystal's structure and ground state.", "In our tests on five chlorides and bromides, the gap in r²SCAN with a U was up to 1.5 eV too narrow. We have tested no fluoride, whose gap may be several eV too narrow.", "r²SCAN+U can choose the wrong magnetic order, or give one to a crystal that really has none.", "With a U, an order of the d orbitals can distort a crystal far more than it really does."], "structure": {"cell": {"a": 5.734, "c": 7.827}, "sites": [["Cu", "2a", 0, 0, 0], ["Hf", "2b", 0, 0, 0.5], ["F", "4e", 0, 0, 0.2423], ["F", "8h", 0.2546, 0.2546, 0]], "relaxed_in": "r²SCAN+U (U = 3 eV on Cu)", "starting_structure": "a calculated one from the Open Quantum Materials Database"}, "ground_state": {"method": "r²SCAN+U", "program": "dft", "energy_above_hull_meV_per_atom": 39, "magnetic_order": "antiferromagnetic"}, "notes_on_the_results": {"notes": ["The anisotropy is not settled, since second variation couldn't be solved, and self-consistent runs alone aren't made for an order of so low a symmetry. The finest k-mesh has 32 points, with a smearing of 0.05 eV.", "The remaining notes are on the crystal's structure and ground state.", "The crystal's relaxation began in space group Fm-3m with 8 atoms in the primitive cell, and didn't keep that symmetry.", "Another structure of this formula, one built by analogy with a form of CuZrF₆, in space group P-1, lies 7 meV per atom below the crystal."]}, "run_times": {"this_calculation": ["r²SCAN single point with force-theorem magnetic anisotropy, stopped by an error (16 atoms, 32 k-points, spin-polarised): 29 s on 16 vCPUs (AMD EPYC).", "r²SCAN single point (16 atoms, 32 k-points, spin-polarised): 34 s on 4 vCPUs (AMD EPYC).", "pymatgen, Ewald sums of magnetic dipoles: 1 s on 4 vCPUs (AMD EPYC).", "Together these used 10 vCPU-minutes."]}}